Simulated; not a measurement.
{"formula": "CsTlHgCl6", "space_group": "P312", "property": "band gap", "method": {"name": "HSE06, without phonons or spin–orbit coupling, but for the values that name the coupling", "program": "dft", "known_error": "In our tests on 150 semiconductors to which it gave 1 to 4 eV, HSE06 missed the measured gap by 0.3 eV on average, and was up to about 1 eV too narrow in ionic ones."}, "notes": ["HSE06's band edges were sought on its k-mesh, at points where the ground state's bands lie at or near their edges, and where its own levels pointed to a narrower gap. So a place that symmetry doesn't fix is usually taken from those bands, and is only rough.", "The change that spin–orbit coupling makes to the gap is from HSE06 made self-consistent with it.", "Coordinates of k are in the reciprocal axes of the conventional cell."], "values": {"band_gap_eV": 3.37, "gap_type": "indirect, but nearly direct", "valence_top_at": "near k = (0.67, −0.33, 0.25)", "conduction_bottom_at": "Γ", "least_direct_gap_eV": 3.39, "least_direct_gap_at": "Γ", "band_gap_with_spin_orbit_eV": 3.34, "least_direct_gap_with_spin_orbit_eV": 3.37}, "structure": {"cell": {"a": 6.805, "c": 7.693}, "sites": [["Cs", "1a", 0, 0, 0], ["Tl", "1d", "1/3", "2/3", 0.5], ["Hg", "1f", "2/3", "1/3", 0.5], ["Cl", "6l", 0.0076, 0.3736, 0.3021]], "relaxed_in": "r²SCAN+rVV10", "starting_structure": "a calculated one from the Alexandria database"}, "ground_state": {"method": "r²SCAN+rVV10", "program": "dft", "energy_above_hull_meV_per_atom": 48, "band_gap_eV": 2.55, "band_gap_with_spin_orbit_eV": 2.53, "magnetic_order": "none"}, "run_times": {"this_property": ["HSE06 single point with band energies, 2 runs (9 atoms): 20 s (3×3×3 k-mesh, bands at 1 k-point) and 55 s (48 k-points, bands at 5 k-points) on 16 vCPUs (Intel Xeon).", "HSE06+SOC single point with band energies (9 atoms, 3×3×3 k-mesh, bands at 1 k-point): 1.9 min on 16 vCPUs (Intel Xeon).", "Together these used 50 vCPU-minutes."]}}